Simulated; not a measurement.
{"formula": "SrPdNpO6", "space_group": "P-31c", "property": "orbital make-up of the electronic states", "method": {"name": "r²SCAN, with Löwdin's projections of the states", "program": "our DFT code", "known_error": "In our tests on 61 crystals, our DFT code and VASP agreed within 0.05 eV on a centre and 1 point on a share nine times in ten, but another choice of orbitals often changes a share by 10 to 60% of itself, and typically moves a centre by 0.1 eV, or by 0.3 for an early metal's d and 0.7 for a metal's p."}, "notes": ["Our DFT code projects the states on free atoms' orbitals, made orthogonal by Löwdin's method, and our own script averages over energy, so counts and shares are approximate.", "A shell's centre is the mean energy of the middle 80% of its filled states, over all its element's atoms, and its marks are the means around their 10% and 90% points. Its count includes its share of the bonds, so a formally empty shell has one too.", "What a shell has below the lowest energy that is counted, as in the 2s bands of N, O and F, is left out, so its count can be short.", "Energies are from the valence-band top, and states are counted down to −12 eV. A shell may have gaps between its marks, so its centre is a mean and needn't be a level. Weight in a distant band can pull a mark far out, and the centre too.", "In reality the 5f states of Np are much changed by spin–orbit coupling and by correlation, which are left out, so their figures are only a rough guide.", "The shares of the highest filled and the lowest empty state are means over any states that are degenerate with them. Those within 0.3 eV can differ, since a flatter band nearby can outweigh that state.", "The rest of the states lies in shells that aren't named, such as most elements' outer s, or in no orbital, as between the atoms. Most metals' empty p shells aren't projected on, so their neighbours' counts and shares take in part of that weight.", "The empty d shell of Sr is projected on for the shares, and not for the counts.", "The d shells of Sr and Np are wide enough to take in part of the neighbours' states, so their weight in the filled states can be too high.", "The remaining notes are on the crystal's structure and ground state.", "A partly filled 5f shell has several states in r²SCAN, and a calculation can end in one that is up to 0.1 eV per atom above the lowest, with another gap and another ranking of the magnetic orders.", "The ground state's moments on neptunium are the spins alone, without the orbital moments that spin–orbit coupling brings. The real moments on neptunium, and their order, may be quite different, or they may vanish.", "r²SCAN puts the filled 5f levels of neptunium too high and the empty ones too low, so the real gap may be much wider than r²SCAN's, as it was by 1.5 to 2 eV in our tests of three dioxides.", "With spin–orbit coupling a gap in r²SCAN is usually too narrow, so it needn't be nearer the real one than the gap without.", "r²SCAN can choose the wrong magnetic order, or give one to a crystal that really has none."], "caution": "The crystal's structure or ground state is in some doubt; see the notes after the results.", "structure": {"cell": {"a": 5.318, "c": 10.973}, "sites": [["Sr", "2b", 0, 0, 0], ["Pd", "2c", "1/3", "2/3", 0.25], ["Np", "2d", "2/3", "1/3", 0.25], ["O", "12i", 0.0083, 0.366, 0.1476]], "relaxed_in": "r²SCAN", "starting_structure": "a calculated one from the Alexandria database"}, "values": {"filled_shells": {"Pd 4d": {"electrons_per_atom": 7.8, "centre_eV": -4.09, "lower_mark_eV": -5.7, "upper_mark_eV": -0.8}, "Np 6d": {"electrons_per_atom": 1.6, "centre_eV": -3.92, "lower_mark_eV": -5.6, "upper_mark_eV": -1.8}, "Np 5f": {"electrons_per_atom": 3.6, "centre_eV": -1.59, "lower_mark_eV": -3.6, "upper_mark_eV": 0.0}, "O 2p": {"electrons_per_atom": 4.7, "centre_eV": -2.77, "lower_mark_eV": -5.2, "upper_mark_eV": -0.8}}, "shares_within_0.3_eV_of_the_valence_band_top_percent": {"Np 5f": 79, "O 2p": 15, "Pd 4d": 4, "the rest": 1}, "shares_within_0.3_eV_of_the_conduction_band_bottom_percent": {"Np 5f": 35, "O 2p": 32, "Pd 4d": 27, "Sr 4d": 1, "Np 6d": 1, "the rest": 4}, "shares_of_the_highest_filled_state_percent": {"Np 5f": 94, "O 2p": 5}, "shares_of_the_lowest_empty_state_percent": {"Np 5f": 39, "O 2p": 28, "Pd 4d": 27, "Sr 4d": 1, "Np 6d": 1, "the rest": 4}, "other_spins_edge_below_the_valence_band_top_eV": 0.15, "other_spins_edge_above_the_conduction_band_bottom_eV": 0.05, "top_and_bottom_have_opposite_spins": false}, "ground_state": {"method": "r²SCAN", "program": "our DFT code", "energy_above_hull_meV_per_atom": 48, "magnetic_order": "ferromagnetic", "kind_of_order_is_decided_in_this_method": false}, "notes_on_the_results": {"notes": ["The remaining notes are on the crystal's structure and ground state.", "The magnetic order is undecided, since the lowest states are too close to rank with confidence."]}, "run_times": {"this_property": ["Our DFT code, r²SCAN single point with density of states, 2 runs (18 atoms, 108 k-points, 720-point k-mesh for the density of states, spin-polarised): 58 s each on 16 vCPUs (Intel Xeon).", "Of these, the runs added for the analysis of the shells (methods run: r²SCAN) used 15 vCPU-minutes.", "Of these, the runs added for the analysis of the band edges (methods run: r²SCAN) used 15 vCPU-minutes.", "A calculation may also rest on runs that weren't added for it."]}}